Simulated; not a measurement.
{"material": "amorphous SiO₂/largely crystalline HfO₂ with an oxide layer of 75% Pb and 25% Ce", "family": "dipole layers between amorphous silica and largely crystalline hafnia", "design": {"dopant": "Pb", "codopant": "Ce", "share": 25}, "added_cations_1e14_per_cm2": {"Ce": 1.81, "Pb": 5.44}, "method": "Learned potentials made this structure. NEP89 quenched the two films, and PET-MAD relaxed them, and then, with every mass set to 25 u, melted the middle of the stack at 5000 K, held it at 3200 K for 4.5 ps, cooled it to 1400 K in 9 ps and then to 100 K, and relaxed it. r²SCAN at 500 eV (PAW, Γ point, dipole correction) then relaxed it for up to 12 steps, towards 0.12 eV/Å. Atoms tagged 0 stayed where the potentials put them, and those tagged 2 moved as one body. The undoped stacks' and crystalline oxides' values were calculated beforehand in the DFT code, with the same PAW files. A threshold shift is the vacuum step of a blank, which is the same stack with a layer of HfO₂, less this stack's.", "check_against_measurements": "This method missed its check: for six elements, differences between mean shifts were 0.32 V off, where 0.25 was allowed and predicting no change gives 0.44. That supports a large change's direction, and not its size. The other quantities are unchecked. No measured shift was compared for Ce. No measured shift was compared for Pb.", "limits": "There is no silicon channel, gate metal or fixed charge, and the layer was put at the interface by hand. The potentials have no explicit long-range electrostatics. PET-MAD's energies favour large dipoles more than r²SCAN's do, so it probably exaggerates differences between layers. The slab's free faces can set its gap. The melt's height is fixed by an assumed volume for each oxide, which the added thickness mostly repeats.", "note": "This is one small glass. Its step scatters from glass to glass by 0.6 to 1.2 V, depending on the layer, so only the mean of many is a prediction. A state's shares are as the DFT code divides it among the atoms, and another division would give other shares.", "zero_of_the_shifts": "The blank only adds HfO₂ to HfO₂, which should shift nothing, yet its vacuum step lies 0.26 ± 0.05 V from that of the stack with no layer, for an unknown cause. So the zero of these shifts is unsure by about that much, and those from the blank were mostly more negative than the measured ones.", "threshold_shift_of_all_cells_V": {"mean": -0.707, "standard_error": 0.065, "cells": 122, "mean_from_the_stack_with_no_layer": -0.448}, "r2SCAN": {"vacuum_step_hafnia_less_silica_eV": -0.422, "slab_gap_eV": 1.498, "highest_filled_state_shares": {"O": 0.93, "Si": 0.0, "Hf": 0.04, "Ce": 0.01, "Pb": 0.02}, "lowest_empty_state_shares": {"O": 0.04, "Si": 0.0, "Hf": 0.0, "Ce": 0.95, "Pb": 0.0}, "threshold_shift_V": -1.197, "largest_force_left_eV_per_angstrom": 0.074, "dopants": {"Ce": {"effective_coordination_number": 4.95, "oxygen_bond_angstrom": 2.237, "share_of_its_oxygens_on_Si": 0.09, "share_of_its_oxygens_on_Hf": 0.91}, "Pb": {"effective_coordination_number": 3.55, "oxygen_bond_angstrom": 2.363, "share_of_its_oxygens_on_Si": 0.47, "share_of_its_oxygens_on_Hf": 0.53}}, "Si_O_Si_bridges": 43, "oxygens_on_one_Si": 10, "O_O_bonds": 0}, "structure_from_the_learned_potentials": {"cell_angstrom": [10.5, 10.5, 30.0], "elements": "O O O O O O Si Si O Si Si O Si Si O O O Si O O O O O Si O Si O O O O O O Si O O Si Si Si O Si O O O O Si O O O Si O O Si Si Si O Si O O O Si O Si O O O Si O O O Si O O O Hf O Hf O O Hf O O O O O Hf Hf O O O O O O Hf O Hf O O O O Hf O O O O O O Hf Hf Hf Hf O O Hf O O O Hf Hf O O O Hf O O O Hf Hf Hf O Hf O O O Hf Hf O O Hf O O O O O Hf O Ce O O Pb Pb Ce O O Pb O Pb Pb O O O Pb O", "tags": "010010110101110000001111100001100101110110010101000011100010001111111111211221122212122212112112111122211112121122222122212122222121121112112111111111111111111111", "positions_angstrom": [[6.141, 8.973, 7.552], [9.976, 4.217, 11.45], [9.391, 1.949, 9.312], [10.166, 5.298, 6.506], [0.799, 7.701, 10.108], [6.963, 2.756, 8.664], [8.314, 3.206, 9.448], [0.86, 10.01, 13.495], [1.742, 6.793, 5.734], [4.864, 8.606, 10.523], [8.683, 5.002, 7.112], [8.85, 0.337, 11.368], [8.672, 3.714, 12.288], [6.491, 0.481, 14.983], [5.403, 3.307, 6.707], [3.148, 7.397, 7.911], [1.824, 9.548, 8.235], [3.17, 6.574, 6.506], [3.683, 3.306, 8.684], [4.172, 9.455, 9.301], [6.519, 8.565, 10.576], [9.089, 2.334, 13.082], [8.976, 7.522, 11.508], [3.286, 3.62, 10.237], [4.417, 7.035, 10.463], [0.199, 6.823, 6.256], [8.494, 9.266, 6.828], [4.538, 7.1, 5.778], [6.724, 8.22, 5.257], [3.006, 2.267, 11.119], [3.687, 2.227, 13.652], [7.877, 6.436, 6.891], [0.592, 8.653, 8.822], [1.939, 4.528, 10.424], [10.077, 9.801, 9.305], [9.034, 0.414, 9.766], [0.133, 7.564, 11.578], [1.261, 9.751, 16.453], [7.638, 0.006, 9.066], [7.31, 7.453, 11.53], [7.115, 9.989, 16.053], [3.407, 5.007, 6.758], [8.854, 4.558, 8.685], [1.587, 3.643, 12.86], [5.357, 8.448, 6.195], [8.073, 4.611, 13.454], [4.016, 9.436, 6.537], [5.078, 10.402, 14.361], [8.147, 7.855, 6.046], [7.968, 3.675, 6.426], [6.979, 1.038, 6.719], [7.304, 10.127, 7.54], [2.411, 2.232, 12.684], [5.33, 5.713, 10.19], [7.348, 0.37, 13.503], [4.506, 4.257, 7.673], [0.11, 7.644, 7.658], [5.345, 5.358, 8.587], [6.742, 7.68, 13.018], [3.329, 9.028, 7.985], [9.567, 7.525, 5.278], [6.842, 2.643, 7.054], [7.759, 3.319, 10.983], [9.835, 10.435, 13.819], [4.33, 9.309, 11.873], [8.798, 0.762, 12.922], [4.559, 4.439, 10.889], [0.826, 6.223, 12.224], [6.792, 6.023, 10.845], [0.981, 4.682, 11.737], [0.727, 8.806, 12.426], [1.592, 0.835, 12.863], [10.425, 3.606, 24.742], [3.658, 8.607, 18.542], [10.354, 0.107, 21.129], [10.423, 10.296, 23.216], [5.174, 9.178, 22.929], [7.085, 5.14, 21.017], [5.197, 6.32, 20.588], [5.173, 6.456, 22.73], [5.174, 3.926, 22.92], [6.921, 3.607, 24.739], [3.363, 5.318, 21.097], [8.673, 9.181, 22.923], [7.258, 4.1, 18.972], [6.923, 5.045, 23.21], [10.426, 6.412, 24.681], [10.421, 1.163, 24.693], [6.873, 2.387, 20.091], [1.672, 9.176, 22.924], [8.727, 5.481, 18.938], [1.109, 0.611, 18.938], [1.672, 7.704, 24.313], [3.847, 2.294, 19.619], [6.988, 9.099, 19.366], [8.674, 3.931, 22.927], [5.941, 7.062, 15.608], [10.478, 5.378, 21.153], [1.789, 8.484, 19.39], [5.108, 1.06, 20.548], [5.181, 1.205, 22.732], [8.673, 6.458, 22.727], [3.42, 8.852, 24.743], [6.917, 10.434, 21.049], [3.367, 0.234, 21.134], [5.406, 5.036, 19.021], [5.241, 6.055, 17.162], [1.673, 2.457, 24.318], [8.787, 6.553, 20.687], [5.173, 7.705, 24.316], [6.953, 7.712, 20.769], [1.02, 6.001, 18.676], [10.425, 5.043, 23.21], [3.424, 6.41, 24.685], [1.678, 6.453, 22.727], [10.422, 8.853, 24.74], [3.423, 10.29, 23.215], [9.941, 6.749, 17.741], [6.922, 6.413, 24.684], [6.924, 8.854, 24.742], [8.674, 1.211, 22.732], [1.693, 6.665, 20.557], [1.675, 3.924, 22.923], [0.287, 8.614, 17.181], [3.424, 3.604, 24.74], [3.424, 5.042, 23.21], [8.672, 7.708, 24.312], [5.175, 2.459, 24.314], [3.426, 1.162, 24.685], [8.608, 1.347, 20.591], [1.669, 1.204, 22.735], [5.177, 10.149, 19.064], [8.804, 8.02, 18.887], [6.924, 10.296, 23.217], [10.453, 2.128, 17.716], [2.751, 9.795, 17.114], [3.757, 7.669, 20.376], [8.674, 2.458, 24.319], [8.65, 0.015, 19.096], [10.092, 2.501, 19.911], [6.928, 1.164, 24.692], [6.441, 2.101, 15.25], [6.835, 4.665, 16.977], [10.487, 9.395, 19.482], [10.402, 7.863, 20.841], [8.436, 3.88, 15.695], [0.452, 0.643, 16.468], [5.692, 7.668, 18.498], [5.229, 0.831, 12.209], [1.91, 5.054, 16.6], [1.736, 1.807, 20.517], [9.346, 5.924, 16.112], [1.53, 9.417, 14.838], [4.493, 8.211, 14.055], [8.506, 2.855, 17.789], [7.9, 7.998, 15.034], [5.145, 3.837, 14.377], [3.44, 6.974, 17.37], [4.108, 4.419, 16.342], [10.319, 3.229, 15.979], [3.634, 2.048, 17.378], [1.709, 3.117, 17.923]]}, "structure_after_r2SCAN": {"cell_angstrom": [10.5, 10.5, 30.0], "elements": "O O O O O O Si Si O Si Si O Si Si O O O Si O O O O O Si O Si O O O O O O Si O O Si Si Si O Si O O O O Si O O O Si O O Si Si Si O Si O O O Si O Si O O O Si O O O Si O O O Hf O Hf O O Hf O O O O O Hf Hf O O O O O O Hf O Hf O O O O Hf O O O O O O Hf Hf Hf Hf O O Hf O O O Hf Hf O O O Hf O O O Hf Hf Hf O Hf O O O Hf Hf O O Hf O O O O O Hf O Ce O O Pb Pb Ce O O Pb O Pb Pb O O O Pb O", "tags": "010010110101110000001111100001100101110110010101000011100010001111111111211221122212122212112112111122211112121122222122212122222121121112112111111111111111111111", "positions_angstrom": [[6.141, 8.973, 7.552], [10.072, 4.193, 11.388], [9.391, 1.949, 9.312], [10.166, 5.298, 6.506], [0.856, 7.685, 10.074], [6.963, 2.756, 8.664], [8.321, 3.204, 9.442], [0.974, 10.043, 13.41], [1.742, 6.793, 5.734], [4.885, 8.613, 10.518], [8.683, 5.002, 7.112], [8.897, 0.339, 11.364], [8.769, 3.729, 12.245], [6.662, 0.409, 15.007], [5.403, 3.307, 6.707], [3.148, 7.397, 7.911], [1.824, 9.548, 8.235], [3.17, 6.574, 6.506], [3.683, 3.306, 8.684], [4.172, 9.455, 9.301], [6.539, 8.571, 10.496], [9.178, 2.351, 13.056], [9.028, 7.544, 11.41], [3.339, 3.644, 10.243], [4.441, 7.041, 10.454], [0.199, 6.823, 6.256], [8.494, 9.266, 6.828], [4.538, 7.1, 5.778], [6.724, 8.22, 5.257], [3.073, 2.308, 11.129], [3.759, 2.246, 13.671], [7.877, 6.436, 6.891], [0.592, 8.653, 8.822], [2.019, 4.588, 10.419], [10.077, 9.801, 9.305], [9.039, 0.415, 9.766], [0.174, 7.584, 11.535], [1.634, 9.732, 16.272], [7.638, 0.006, 9.066], [7.366, 7.489, 11.448], [7.328, 9.867, 16.007], [3.407, 5.007, 6.758], [8.854, 4.558, 8.685], [1.67, 3.699, 12.855], [5.357, 8.448, 6.195], [8.223, 4.659, 13.405], [4.016, 9.436, 6.537], [5.231, 10.354, 14.4], [8.147, 7.855, 6.046], [7.968, 3.675, 6.426], [6.979, 1.038, 6.719], [7.304, 10.127, 7.54], [2.495, 2.284, 12.693], [5.361, 5.729, 10.184], [7.468, 0.37, 13.505], [4.506, 4.257, 7.673], [0.11, 7.644, 7.658], [5.345, 5.358, 8.587], [6.848, 7.772, 12.936], [3.329, 9.028, 7.985], [9.567, 7.525, 5.278], [6.842, 2.643, 7.054], [7.805, 3.335, 10.981], [9.965, 10.475, 13.815], [4.382, 9.296, 11.885], [8.902, 0.77, 12.915], [4.621, 4.45, 10.89], [0.838, 6.249, 12.214], [6.834, 6.046, 10.801], [1.052, 4.715, 11.723], [0.74, 8.867, 12.326], [1.662, 0.886, 12.788], [10.884, 3.624, 24.548], [4.095, 8.604, 18.338], [10.807, 0.119, 20.932], [10.882, 10.314, 23.023], [5.632, 9.196, 22.736], [7.549, 5.156, 20.829], [5.643, 6.352, 20.419], [5.632, 6.474, 22.536], [5.633, 3.944, 22.726], [7.38, 3.625, 24.546], [3.805, 5.342, 20.901], [9.132, 9.2, 22.73], [7.684, 4.11, 18.839], [7.382, 5.063, 23.016], [10.884, 6.43, 24.488], [10.88, 1.181, 24.5], [7.331, 2.394, 19.936], [2.131, 9.194, 22.731], [9.162, 5.484, 18.745], [1.58, 0.61, 18.753], [2.131, 7.722, 24.12], [4.321, 2.295, 19.416], [7.43, 9.1, 19.133], [9.133, 3.949, 22.734], [6.267, 6.969, 15.424], [10.932, 5.387, 20.948], [2.234, 8.466, 19.195], [5.576, 1.059, 20.346], [5.64, 1.223, 22.539], [9.132, 6.477, 22.534], [3.879, 8.87, 24.55], [7.38, 10.438, 20.834], [3.825, 0.26, 20.937], [5.84, 5.033, 18.887], [5.623, 6.008, 17.032], [2.132, 2.475, 24.125], [9.237, 6.568, 20.496], [5.631, 7.724, 24.123], [7.388, 7.731, 20.554], [1.433, 6.0, 18.469], [10.884, 5.061, 23.017], [3.883, 6.428, 24.492], [2.136, 6.472, 22.534], [10.88, 8.872, 24.547], [3.882, 10.309, 23.022], [10.349, 6.743, 17.546], [7.381, 6.431, 24.491], [7.382, 8.873, 24.549], [9.133, 1.229, 22.539], [2.133, 6.656, 20.364], [2.134, 3.942, 22.73], [0.674, 8.619, 17.023], [3.883, 3.622, 24.547], [3.883, 5.06, 23.017], [9.131, 7.727, 24.118], [5.634, 2.477, 24.121], [3.885, 1.18, 24.491], [9.066, 1.325, 20.406], [2.128, 1.222, 22.542], [5.611, 10.152, 18.86], [9.244, 8.017, 18.719], [7.382, 10.315, 23.024], [10.875, 2.118, 17.571], [3.146, 9.731, 16.869], [4.218, 7.698, 20.173], [9.132, 2.476, 24.125], [9.121, 0.031, 18.878], [10.538, 2.494, 19.715], [7.386, 1.182, 24.499], [6.613, 2.012, 15.33], [7.238, 4.658, 16.835], [10.937, 9.379, 19.302], [10.85, 7.874, 20.67], [8.838, 3.886, 15.59], [0.856, 0.643, 16.302], [6.134, 7.661, 18.278], [5.281, 0.797, 12.275], [2.279, 4.99, 16.457], [2.216, 1.82, 20.317], [9.717, 5.947, 15.92], [1.771, 9.387, 14.648], [4.681, 8.149, 14.094], [8.914, 2.85, 17.621], [8.174, 7.947, 14.85], [5.457, 3.75, 14.3], [3.845, 6.955, 17.191], [4.499, 4.349, 16.256], [10.77, 3.279, 15.871], [4.042, 2.001, 17.174], [2.138, 3.096, 17.818]]}, "run_times": ["melt and quench of 2 cells with the learned potential PET-MAD, 64 runs (162 atoms): 2,190 to 7,304 s each on 4 vCPUs (AMD EPYC, Intel Xeon).", "r²SCAN relaxation, 128 runs (162 atoms): 320 to 14,587 s each on 16 vCPUs (AMD EPYC, Intel Xeon).", "HSE06 single point, 3 runs (162 atoms): 591 to 923 s each on 16 vCPUs (AMD EPYC)."]}